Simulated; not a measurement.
{"formula": "Ag2SnSiTe4", "space_group": "Fmm2", "property": "large polarons", "method": {"name": "r²SCAN+rVV10, by Fröhlich's model and Feynman's solution of it, from the band masses, the Born charges and the vibrations at Γ, with the response to a field in r²SCAN", "program": "dft", "known_error": "In our tests on six simple semiconductors and halides, the electrons' coupling lay within 20% of the value that follows from measurements in five (listed by Devreese, arXiv:cond-mat/0004497) and was half of it in CuCl (whose measured phonon we took from memory), and holes, edges of d or f bands and compounds of Pb, Bi or Po weren't tested."}, "notes": ["Spin–orbit coupling is left out. Where an edge is made of the levels of Sn or Te, other than s levels, it can change that carrier's mass severalfold, and the other values change with the mass.", "Masses are in electron masses, at the polar phonons' energy from each band edge, and α is the Fröhlich coupling. The model leaves out short-range forces, which can trap a carrier whatever its α.", "Here k is in the reciprocal vectors of the cell that is given.", "The remaining notes are on the crystal's structure and ground state.", "r²SCAN+rVV10 puts Cu's and Ag's filled d levels too high, so such a compound's gap is typically 0.6 to 1.1 eV too narrow, and can close."], "caution": "Some of these results are doubtful; see the notes after them.", "structure": {"cell": {"a": 8.393, "b": 10.128, "c": 11.712}, "sites": [["Ag", "8b", 0.25, 0.25, 0], ["Sn", "4a", 0, 0, 0.2207], ["Si", "4a", 0, 0, 0.7647], ["Te", "8c", 0, 0.2112, 0.6557], ["Te", "8d", 0.2421, 0, 0.8972]], "relaxed_in": "r²SCAN+rVV10", "starting_structure": "a calculated one from the Alexandria database"}, "values": {"electron_frohlich_coupling": null, "electron_polaron_binding_meV": null, "electron_polaron_mass_m_e": null, "hole_frohlich_coupling": null, "hole_polaron_binding_meV": null, "hole_polaron_mass_m_e": null, "mean_longitudinal_polar_phonon_meV": null}, "ground_state": {"method": "r²SCAN+rVV10", "program": "dft", "energy_above_hull_meV_per_atom": 71, "magnetic_order": "none"}, "notes_on_the_results": {"notes": ["A polar vibration is so soft that the coupling depends on small errors in the forces. The lowest polar one lies at 19 cm⁻¹, and its kinetic energy is 41% Te, 33% Sn and 25% Ag. Adding (2.5 meV)² to the square of each vibration's energy changes the coupling by more than our limit of 8%.", "ε∞ is 12.91 and ε₀ is 18.3, and 1/ε∞ − 1/ε₀, as a mean over directions, is 0.0213. The longitudinal polar modes that screen most lie between 13 and 43 meV. One mean stands for them only roughly. Of all this, only ε∞ counts as a value.", "Electrons, at the zone-boundary point k = (1, 0, 0): the conductivity mass is 0.21, and α uses ⟨√m⟩² = 0.21. Summed over the polar modes, α is 0.29, and with a mean phonon of 17 meV the length √(ħ/2mω) is 32.9 Å. The polaron is bound by 4.8 meV, and its mass is 0.22. None of these numbers for the electrons counts as a value, since they rest on that soft vibration.", "Holes, at a point near k = (0, 0.5, 1): the conductivity mass is 0.23, and α uses ⟨√m⟩² = 0.32. Summed over the polar modes, α is 0.38, and with a mean phonon of 16 meV the length √(ħ/2mω) is 26.9 Å. The polaron is bound by 6.1 meV, and its mass is 0.25. With the band's anisotropy, the coupling is taken to add to the polaron's mass as α = 0.54 would in a round band. By direction and band, the masses run from about 0.096 to 1.7 or more, so one mass stands for them only roughly. None of these numbers for the holes counts as a value, since they rest on that soft vibration, and since in r²SCAN+rVV10 another valley at Γ, or a flat stretch of the band, lies within 0.05 eV of their edge, and the model leaves that out.", "The lowest vibration at Γ, at 19 cm⁻¹, is too near zero to tell whether the crystal would distort.", "With so narrow a calculated gap, ε∞ and a light band's mass can be far off, and the polarons' values with them."]}, "run_times": {"this_property": ["r²SCAN+rVV10 finite-difference Γ-point phonons with their ground state (8 atoms, 192 k-points): 2.8 min on 16 vCPUs (Intel Xeon).", "r²SCAN DFPT permittivity and Born charges with their ground state (8 atoms, 192 k-points, 864-point k-mesh for the density and further k-points of its own for the field's response): 4.8 min on 16 vCPUs (AMD EPYC).", "r²SCAN+rVV10 single point with band energies, 4 runs (8 atoms, 105 k-points): from 25 s (bands at 8 k-points) to 53 s (bands at 56 k-points) on 4 vCPUs (Intel Xeon), summing to 2.2 min.", "r²SCAN+rVV10 single point with band energies (8 atoms, 105 k-points, bands at 98 k-points): 7 s on 16 vCPUs (AMD EPYC).", "Together these used 2.2 vCPU-hours."]}}